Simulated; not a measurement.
{"formula": "SrWO4", "space_group": "I4_1/a", "property": "the optical frequencies, with the atoms that move in each", "method": {"name": "lattice dynamics at Γ, starting from the crystal as relaxed in rVV10", "program": "VASP 6.6.1", "run_in": "rVV10", "as_run": ["VASP calculated the vibrations at Γ from displacements in rVV10, for the relaxed crystal."], "in_general": "The harmonic frequencies at the zone centre of the primitive cell are calculated in the ground state's own method and magnetic order, for a metal or an insulator. They leave out the longitudinal shift, anharmonicity and the rest of the zone, so they can't show that a crystal is stable. Against 15 or more crystals' measurements, r²SCAN's and HSE06's highest frequency was typically 2 or 3% off, more if soft. Our DFT code gives the force constants, or VASP the forces on displaced atoms, from which our own scripts take them. The scripts impose the crystal's symmetry and the acoustic sum rule, and find the modes."}, "notes": ["VASP calculated the vibrations at Γ from displacements in rVV10, for the relaxed crystal."], "values": {"lowest_optical_vibration_at_Γ_in_cm⁻¹": 75, "highest_vibration_at_Γ_without_the_longitudinal_shift_in_cm⁻¹": 887}, "structure": {"origin_choice": 2, "cell": {"a": 5.465, "c": 12.017}, "sites": [["Sr", "4a", 0, 0.25, 0.125], ["W", "4b", 0, 0.25, 0.625], ["O", "16f", 0.1428, 0.0131, 0.7082]], "relaxed_in": "rVV10", "starting_structure": "a calculated one from the Materials Project"}, "notes_on_the_results": {"notes": ["Optical vibrations at Γ in cm⁻¹, each with the element that has the largest share of its kinetic energy: 75 (79% W), 101 (×2, 66% W), 130 (×2, 81% O), 133 (×2, 79% Sr), 140 (70% Sr), 153 (×2, 54% Sr), 164 (92% Sr), 190 (100% O), 234 (100% O), 236 (×2, 91% O), 239 (90% O), 295 (×2, 90% O), 321 (100% O), 323 (99% O), 357 (97% O), 366 (×2, 96% O), 394 (98% O), 398 (100% O), 767 (90% O), 770 (×2, 89% O), 773 (×2, 88% O), 804 (88% O), 886 (100% O), 887 (100% O). In a polar crystal these are the transverse frequencies.", "Each element's frequency in cm⁻¹, if one of its atoms moved in every primitive cell, all in step, with the other atoms held, as a root mean square over sites and directions: Sr 138, W 288 and O 505. The root mean square of all the frequencies at Γ, with the three acoustic ones as zero, is 432 cm⁻¹."]}, "run_times": {"this_calculation": ["VASP, rVV10 forces in one displaced cell for Γ phonons, 10 runs (12 atoms, 75 k-points): 1.7 to 3.7 min each on 16 vCPUs (AMD EPYC), summing to 26 min."]}}